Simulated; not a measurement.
{"material": "P6/mmm TiB₂(10-11) on Pm-3n Nb₃Sn(110)", "family": "joints between two conductors", "design": {"substrate": "Nb3Sn", "film": "TiB2", "fit": 1}, "method": "One abrupt interface between two stoichiometric slabs in vacuum, at 0 K, with the film strained to the substrate. Each crystal was relaxed beforehand in r²SCAN+rVV10 in VASP. The learned potential PET-MAD ranked its faces and endings, and with D3 chose the arrangement, and but for a ferromagnet set the film's thinning and inner displacements and each slab's far face, which DFT holds as they are. r²SCAN+rVV10 in our DFT code (PAW, 480 eV, dipole correction) relaxed up to 6 Å on each side of the interface, and the same atoms of each slab alone, for up to three pairs of endings. The values are those of the pair with the highest work of separation less what its two cuts cost in the potential.", "check_against_measurements": {"summary": "The works were compared with published values for 30 pairs. The 6 pairs of solid elements, whose values rest on estimated surface energies, were 0.27 J/m² off (root mean square), but the 24 of a metal on a carbide, nitride or boride, mostly measured as liquid drops and then raised by 28% (the median by which the solid metals' calculated surface energies exceed their liquids' measured surface tensions), were 1.3 J/m² too high on average, and their differences hardly beat predicting none (1.15 against 1.26 J/m²). The work functions of 41 faces, nearly all of elements, were 0.31 eV off, and 0.11 eV too low on average. Works between other compounds, and the distance, are unchecked. About a fifth of the library was added after this comparison: most of its magnets, ordered alloys and semimetals, every crystal of over 24 atoms, and those with Pr, Nd or a noble gas.", "properties": {"work of separation": {"bar": "missed, with an error in a change of 1.18 J/m², against a bar of 0.45 and 1.44 for predicting no change", "least_change_taken_as_resolved": "1.45 J/m²"}, "contact potential": {"bar": "missed, with an error in a change of 0.41 eV, against a bar of 0.30 and 0.82 for predicting no change", "least_change_taken_as_resolved": "0.45 eV"}}}, "known_limit": "Where a line on other endings gives only their values, their warnings weren't printed. Such an ending may have a field, charge in its bands, next to no gap or rearranged atoms, as about half of those in a test of junctions did.", "warnings": ["Nothing tests whether the two crystals would react, or whether this interface could be grown. Other faces, endings or oxygen contents can give very different values."], "substrate": {"formula": "Nb3Sn", "space_group": "Pm-3n", "lattice_lengths_A": [5.291, 5.291, 5.291], "face": "(110)", "cells_in_the_ending": 1, "outer_planes_before_relaxing": "Nb₂, Nb₂ at 0.9 Å, Nb₂ at 1.9 Å, Sn₂ at 2.8 Å", "bare_work_function_eV": 3.7}, "film": {"formula": "TiB2", "space_group": "P6/mmm", "lattice_lengths_A": [3.026, 3.026, 3.219], "face": "(10-11)", "cells_in_the_ending": 1, "outer_planes_before_relaxing": "B, Ti at 0.3 Å, B at 0.7 Å, B at 2.0 Å", "bare_work_function_eV": 4.6}, "fit": "6 cells of TiB₂(10-11) on 2 of Nb₃Sn(110), with [1-210] along [1-11], in 79.2 Å² and 172 atoms; the film is strained by +4.1% and +0.9% in the plane and −0.4% along its normal", "values": {"work_of_separation_J_per_m2": 4.58, "shortest_distance_across_A": 2.26, "contact_potential_eV": 0.9}, "standard_errors": {}, "definitions": {"work_of_separation_J_per_m2": "The energy to part the interface into two relaxed slabs, with the film still strained.", "shortest_distance_across_A": "The shortest distance between an atom of the substrate and one of the film.", "contact_potential_eV": "The film's work function less the substrate's, on the bare faces that join."}, "search": ["the learned potential PET-MAD, with D3's dispersion, relaxed 32 placings of 3 pairs of endings, and has a work of separation of 5.20 J/m² for this one", "Nb₃Sn ends, before relaxing and in one cell of its face, in Nb₂, Nb₂ at 0.9 Å, Nb₂ at 1.9 Å, Sn₂ at 2.8 Å", "TiB₂ ends, before relaxing and in one cell of its face, in B, Ti at 0.3 Å, B at 0.7 Å, B at 2.0 Å"], "other_endings": ["in the same DFT with Nb₃Sn ending in Sn, Nb₂ at 0.9 Å, Nb₂ at 1.9 Å, Nb₂ at 2.8 Å, which ranks 1.30 J/m² behind: contact potential +0.08 eV and work of separation 3.30 J/m²"], "bonding": "shortest distance across 2.26 Å (B–Nb, the film's atom first); contacts within 1.17 times their covalent radii and 0.7 Å of both atoms' shortest: B–Nb 25.3 per nm² at 2.26–2.66 Å, Ti–Nb 15.2 per nm² at 2.74–3.71 Å", "structure": {"cell_A": [[5.291, 7.483, 0.0], [-5.291, 7.483, 0.0], [0.0, 0.0, 40.32]], "symbols": "Sn Sn Nb Nb Nb Nb Nb Nb Sn Sn Nb Nb Nb Nb Nb Nb Sn Sn Nb Nb Nb Nb Nb Nb Sn Sn Nb Nb Nb Nb Nb Nb Sn Sn Nb Nb Nb Nb Nb Nb Sn Sn Nb Nb Nb Nb Nb Nb Sn Sn Nb Nb Nb Nb Nb Nb Sn Sn Nb Nb Nb Nb Nb Nb B Ti B B Ti B B Ti B B Ti B B Ti B B Ti B B Ti B B Ti B B Ti B B Ti B B Ti B B Ti B B Ti B B Ti B B Ti B B Ti B B Ti B B Ti B B Ti B B Ti B B Ti B B Ti B B Ti B B Ti B B Ti B B Ti B B Ti B B Ti B B Ti B B Ti B B Ti B B Ti B B Ti B B Ti B B Ti B B Ti B", "substrate_atoms": 64, "positions_from_the_learned_potential_A": [[0.0, 14.94, 7.17], [2.64, 3.77, 7.17], [2.65, 6.64, 8.08], [-0.01, 4.59, 8.08], [1.32, 1.87, 9.02], [-1.32, 9.36, 9.02], [2.64, 4.75, 9.92], [-0.0, 6.48, 9.92], [-0.0, 3.73, 10.89], [-2.65, 7.5, 10.89], [-2.65, 10.3, 11.77], [-0.0, 0.93, 11.77], [1.32, 5.61, 12.73], [-1.32, 13.1, 12.73], [-2.65, 8.42, 13.67], [0.0, 2.81, 13.67], [0.0, 0.0, 14.6], [2.65, 3.74, 14.6], [2.65, 6.55, 15.54], [-0.0, 4.68, 15.54], [-3.96, 9.36, 16.47], [-1.31, 9.37, 16.47], [2.6, 4.61, 17.45], [-0.0, 6.49, 17.42], [0.03, 3.68, 18.34], [-2.6, 7.54, 18.33], [-2.61, 10.55, 19.8], [0.01, 0.87, 19.3], [1.02, 5.24, 20.72], [4.08, 5.77, 20.25], [-1.82, 8.37, 20.99], [-0.81, 2.59, 20.94], [0.0, 7.46, 7.17], [-2.65, 3.77, 7.17], [-2.65, 6.64, 8.08], [-0.01, 12.07, 8.08], [1.32, 9.35, 9.02], [-1.32, 1.87, 9.02], [-2.65, 4.75, 9.92], [-0.0, 13.96, 9.92], [-0.0, 11.21, 10.89], [2.65, 7.5, 10.89], [2.64, 10.3, 11.77], [-0.0, 8.41, 11.77], [1.32, 13.1, 12.73], [-1.32, 5.61, 12.73], [2.65, 8.42, 13.67], [-0.0, 10.29, 13.67], [-0.0, 7.48, 14.6], [2.65, 11.22, 14.6], [-2.65, 6.55, 15.54], [-0.0, 12.16, 15.54], [1.31, 9.36, 16.46], [-1.32, 1.88, 16.46], [-2.64, 4.71, 17.39], [0.04, 14.11, 17.45], [-0.04, 11.36, 18.22], [2.65, 7.38, 18.2], [2.56, 10.19, 19.11], [0.09, 8.6, 19.09], [-3.79, 6.16, 20.67], [-1.5, 5.38, 20.22], [2.25, 7.83, 20.93], [0.16, 10.83, 20.95], [0.68, 12.53, 33.15], [-2.31, 5.29, 32.87], [-4.27, 6.68, 32.71], [0.1, 14.81, 31.24], [0.74, 12.48, 30.87], [4.04, 6.41, 30.57], [-3.06, 5.82, 29.21], [-5.06, 7.24, 28.88], [0.88, 12.39, 28.55], [-0.06, 13.05, 27.2], [-2.95, 5.73, 26.86], [-4.94, 7.15, 26.52], [2.06, 11.56, 25.19], [0.04, 12.95, 24.81], [-2.84, 5.64, 24.52], [-3.79, 6.27, 23.12], [2.23, 11.49, 22.81], [0.14, 12.79, 22.4], [-2.85, 7.54, 33.15], [-0.55, 7.79, 32.87], [-2.5, 9.17, 32.71], [-3.43, 9.82, 31.24], [-2.78, 7.5, 30.87], [0.51, 1.43, 30.57], [-1.3, 8.32, 29.21], [-3.3, 9.73, 28.88], [-2.65, 7.4, 28.55], [-3.59, 8.06, 27.2], [-1.18, 8.23, 26.88], [-3.17, 9.64, 26.53], [-1.48, 6.56, 25.21], [-3.49, 7.96, 24.84], [-1.06, 8.13, 24.57], [-2.01, 8.76, 23.22], [-1.32, 6.48, 22.88], [-3.37, 7.83, 22.53], [3.32, 8.79, 33.15], [0.33, 1.55, 32.87], [-1.62, 2.93, 32.71], [2.74, 11.07, 31.24], [3.39, 8.74, 30.87], [1.39, 10.16, 30.57], [-0.41, 2.08, 29.21], [-2.42, 3.49, 28.88], [3.52, 8.65, 28.55], [2.59, 9.31, 27.2], [-0.29, 2.0, 26.86], [-2.29, 3.41, 26.53], [4.72, 7.81, 25.17], [2.73, 9.24, 24.86], [-0.15, 1.91, 24.52], [-1.08, 2.62, 23.21], [4.8, 7.7, 22.77], [2.9, 9.2, 22.58], [-1.09, 10.04, 33.15], [1.22, 10.28, 32.87], [-0.74, 11.66, 32.71], [-1.66, 12.32, 31.24], [-1.02, 9.99, 30.87], [2.27, 3.92, 30.57], [0.47, 10.81, 29.21], [-1.53, 12.22, 28.88], [-0.89, 9.9, 28.55], [-1.82, 10.56, 27.2], [0.59, 10.73, 26.87], [-1.41, 12.13, 26.52], [0.29, 9.06, 25.23], [-1.71, 10.46, 24.83], [0.71, 10.63, 24.55], [-0.23, 11.24, 23.18], [0.42, 8.93, 22.93], [-1.57, 10.29, 22.45], [-0.21, 3.8, 33.15], [2.1, 4.04, 32.87], [0.14, 5.43, 32.71], [-0.78, 6.08, 31.24], [-0.14, 3.75, 30.87], [-2.14, 5.17, 30.57], [1.35, 4.57, 29.21], [-0.65, 5.99, 28.88], [-0.0, 3.66, 28.55], [-0.94, 4.32, 27.2], [1.47, 4.49, 26.86], [-0.53, 5.9, 26.53], [1.19, 2.82, 25.17], [-0.81, 4.27, 24.82], [1.61, 4.4, 24.5], [0.72, 5.1, 23.13], [1.33, 2.73, 22.78], [-0.66, 4.27, 22.45], [1.56, 6.3, 33.15], [3.86, 6.54, 32.87], [1.91, 7.92, 32.71], [0.98, 8.58, 31.24], [1.63, 6.25, 30.87], [-0.37, 7.66, 30.57], [3.11, 7.07, 29.21], [1.11, 8.48, 28.88], [1.76, 6.15, 28.55], [0.82, 6.82, 27.2], [3.24, 6.98, 26.86], [1.24, 8.4, 26.55], [2.95, 5.32, 25.18], [0.96, 6.74, 24.86], [3.38, 6.89, 24.52], [2.44, 7.61, 23.23], [3.09, 5.19, 22.78], [1.14, 6.68, 22.57]], "relaxed_positions_A": [[0.0, 14.94, 7.17], [2.64, 3.77, 7.17], [2.65, 6.64, 8.08], [-0.01, 4.59, 8.08], [1.32, 1.87, 9.02], [-1.32, 9.36, 9.02], [2.64, 4.75, 9.92], [-0.0, 6.48, 9.92], [-0.0, 3.73, 10.89], [-2.65, 7.5, 10.89], [-2.65, 10.3, 11.77], [-0.0, 0.93, 11.77], [1.32, 5.61, 12.73], [-1.32, 13.1, 12.73], [-2.65, 8.42, 13.67], [0.0, 2.81, 13.67], [0.0, 0.0, 14.6], [2.65, 3.74, 14.6], [2.65, 6.55, 15.54], [0.0, 4.68, 15.54], [-3.96, 9.37, 16.46], [-1.32, 9.38, 16.47], [2.62, 4.61, 17.46], [-0.04, 6.52, 17.41], [0.02, 3.7, 18.34], [-2.62, 7.5, 18.33], [-2.58, 10.47, 19.75], [0.0, 0.86, 19.24], [1.0, 5.13, 20.81], [4.09, 5.82, 20.26], [-1.76, 8.31, 21.01], [-0.76, 2.55, 20.98], [0.0, 7.46, 7.17], [-2.65, 3.77, 7.17], [-2.65, 6.64, 8.08], [-0.01, 12.07, 8.08], [1.32, 9.35, 9.02], [-1.32, 1.87, 9.02], [-2.65, 4.75, 9.92], [-0.0, 13.96, 9.92], [-0.0, 11.21, 10.89], [2.65, 7.5, 10.89], [2.64, 10.3, 11.77], [-0.0, 8.41, 11.77], [1.32, 13.1, 12.73], [-1.32, 5.61, 12.73], [2.65, 8.42, 13.67], [0.0, 10.29, 13.67], [0.0, 7.48, 14.6], [2.65, 11.22, 14.6], [-2.65, 6.55, 15.54], [0.0, 12.16, 15.54], [1.3, 9.36, 16.43], [-1.33, 1.87, 16.46], [-2.64, 4.67, 17.38], [0.0, 14.13, 17.43], [-0.03, 11.37, 18.24], [2.62, 7.4, 18.21], [2.56, 10.17, 19.14], [0.07, 8.65, 19.09], [-3.81, 6.23, 20.76], [-1.52, 5.31, 20.25], [2.17, 7.81, 20.97], [0.14, 10.82, 20.97], [0.66, 12.52, 33.24], [-2.33, 5.28, 32.95], [-4.28, 6.66, 32.79], [0.08, 14.8, 31.33], [0.73, 12.47, 30.96], [4.02, 6.4, 30.66], [-3.08, 5.81, 29.29], [-5.08, 7.23, 28.97], [0.86, 12.38, 28.63], [-0.08, 13.04, 27.28], [-2.95, 5.72, 26.94], [-4.94, 7.13, 26.61], [2.06, 11.53, 25.26], [0.06, 12.93, 24.88], [-2.83, 5.61, 24.58], [-3.79, 6.24, 23.19], [2.22, 11.46, 22.88], [0.14, 12.77, 22.46], [-2.87, 7.53, 33.24], [-0.56, 7.77, 32.95], [-2.52, 9.16, 32.79], [-3.44, 9.81, 31.33], [-2.8, 7.48, 30.96], [0.49, 1.41, 30.66], [-1.31, 8.3, 29.29], [-3.31, 9.72, 28.97], [-2.67, 7.39, 28.63], [-3.6, 8.05, 27.28], [-1.19, 8.21, 26.96], [-3.18, 9.63, 26.61], [-1.48, 6.53, 25.28], [-3.48, 7.94, 24.91], [-1.05, 8.1, 24.64], [-1.99, 8.73, 23.27], [-1.3, 6.44, 22.97], [-3.35, 7.8, 22.59], [3.31, 8.78, 33.24], [0.32, 1.54, 32.95], [-1.64, 2.92, 32.79], [2.73, 11.06, 31.33], [3.37, 8.73, 30.96], [1.38, 10.14, 30.66], [-0.43, 2.07, 29.29], [-2.43, 3.48, 28.97], [3.51, 8.64, 28.63], [2.57, 9.3, 27.28], [-0.3, 1.98, 26.94], [-2.3, 3.4, 26.61], [4.72, 7.79, 25.25], [2.73, 9.22, 24.93], [-0.15, 1.89, 24.59], [-1.06, 2.59, 23.25], [4.81, 7.68, 22.86], [2.9, 9.16, 22.63], [-1.1, 10.03, 33.24], [1.2, 10.27, 32.95], [-0.75, 11.65, 32.79], [-1.68, 12.31, 31.33], [-1.03, 9.98, 30.96], [2.26, 3.91, 30.66], [0.45, 10.8, 29.29], [-1.55, 12.21, 28.97], [-0.9, 9.89, 28.63], [-1.84, 10.55, 27.28], [0.58, 10.71, 26.95], [-1.41, 12.12, 26.61], [0.29, 9.03, 25.3], [-1.7, 10.43, 24.9], [0.72, 10.61, 24.61], [-0.22, 11.21, 23.23], [0.43, 8.93, 23.03], [-1.55, 10.25, 22.51], [-0.22, 3.79, 33.24], [2.08, 4.03, 32.95], [0.13, 5.42, 32.79], [-0.8, 6.07, 31.33], [-0.15, 3.74, 30.96], [-2.15, 5.16, 30.66], [1.33, 4.56, 29.29], [-0.67, 5.98, 28.97], [-0.02, 3.65, 28.63], [-0.96, 4.31, 27.28], [1.46, 4.48, 26.94], [-0.54, 5.88, 26.62], [1.19, 2.8, 25.26], [-0.81, 4.23, 24.91], [1.62, 4.37, 24.58], [0.71, 5.06, 23.2], [1.33, 2.7, 22.89], [-0.65, 4.22, 22.51], [1.54, 6.29, 33.24], [3.85, 6.53, 32.95], [1.89, 7.91, 32.79], [0.97, 8.56, 31.33], [1.61, 6.24, 30.96], [-0.39, 7.65, 30.66], [3.1, 7.06, 29.29], [1.1, 8.47, 28.97], [1.74, 6.14, 28.63], [0.81, 6.81, 27.28], [3.23, 6.96, 26.94], [1.23, 8.38, 26.63], [2.96, 5.29, 25.25], [0.96, 6.71, 24.94], [3.39, 6.87, 24.58], [2.44, 7.58, 23.28], [3.09, 5.18, 22.87], [1.12, 6.65, 22.66]], "largest_force_eV_per_A": 0.031}, "run_times": ["structure search with the learned potential PET-MAD and D3 (172 atoms): 293 s on 16 vCPUs (AMD EPYC).", "r²SCAN+rVV10 relaxation of a slab in our DFT code, 5 runs (64 to 172 atoms): 60 to 296 s each on 16 vCPUs (AMD EPYC).", "r²SCAN+rVV10 single point of a slab in our DFT code, 5 runs (64 to 172 atoms): 43 to 301 s each on 16 vCPUs (AMD EPYC)."]}